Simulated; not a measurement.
{"formula": "KYHgCl6", "space_group": "P-31c", "property": "orbital make-up of the electronic states", "method": {"name": "r²SCAN+rVV10, with Löwdin's projections of the states", "program": "our DFT code", "known_error": "In our tests on 61 crystals, our DFT code and VASP agreed within 0.05 eV on a centre and 1 point on a share nine times in ten, but another choice of orbitals often changes a share by 10 to 60% of itself, and typically moves a centre by 0.1 eV, or by 0.3 for an early metal's d and 0.7 for a metal's p."}, "notes": ["Our DFT code projects the states on free atoms' orbitals, made orthogonal by Löwdin's method, and our own script averages over energy, so counts and shares are approximate.", "A shell's centre is the mean energy of the middle 80% of its filled states, over all its element's atoms, and its marks are the means around their 10% and 90% points. Its count includes its share of the bonds, so a formally empty shell has one too.", "Energies are from the valence-band top, and states are counted down to −17 eV. A shell may have gaps between its marks, so its centre is a mean and needn't be a level. Weight in a distant band can pull a mark far out, and the centre too.", "The shares of the highest filled and the lowest empty state are means over any states that are degenerate with them. Those within 0.3 eV can differ, since a flatter band nearby can outweigh that state.", "The d shell of Y is wide enough to take in part of the neighbours' states, so its weight in the filled states can be too high.", "These states are calculated without spin–orbit coupling, which would split Hg 5d.", "The remaining notes are on the crystal's structure and ground state.", "The gap of a halide in r²SCAN+rVV10 is typically 25 to 35% too narrow, by our tests."], "caution": "Some of these results are doubtful; see the notes after them.", "structure": {"cell": {"a": 6.885, "c": 13.142}, "sites": [["K", "2b", 0, 0, 0], ["Y", "2c", "1/3", "2/3", 0.25], ["Hg", "2d", "2/3", "1/3", 0.25], ["Cl", "12i", 0.004, 0.3709, 0.134]], "relaxed_in": "r²SCAN+rVV10", "starting_structure": "a calculated one from the Alexandria database"}, "values": {"filled_shells": {"K 3p": {"electrons_per_atom": 6.0, "centre_eV": -11.14, "lower_mark_eV": -11.2, "upper_mark_eV": -11.1}, "Y 4d": {"electrons_per_atom": 1.6, "centre_eV": null, "lower_mark_eV": null, "upper_mark_eV": -1.1}, "Hg 5d": {"electrons_per_atom": 10.0, "centre_eV": -4.86, "lower_mark_eV": -5.1, "upper_mark_eV": -3.0}, "Cl 3p": {"electrons_per_atom": 5.5, "centre_eV": -1.34, "lower_mark_eV": -2.7, "upper_mark_eV": -0.3}}, "shares_within_0.3_eV_of_the_valence_band_top_percent": {"Cl 3p": 86, "Hg 5d": 12, "the rest": 1}, "shares_within_0.3_eV_of_the_conduction_band_bottom_percent": {"Cl 3p": 26, "Y 4d": 10, "the rest": 63}, "shares_of_the_highest_filled_state_percent": {"Cl 3p": 87, "Hg 5d": 12, "the rest": 1}, "shares_of_the_lowest_empty_state_percent": {"Cl 3p": 21, "Y 4d": 9, "the rest": 70}}, "ground_state": {"method": "r²SCAN+rVV10", "program": "our DFT code", "energy_above_hull_meV_per_atom": 42, "magnetic_order": "none"}, "notes_on_the_results": {"notes": ["Part of Y 4d lies far down, among the s bands, which pull its lower mark down to −13.6 eV, and can pull its centre too, which comes out at −3.56 eV, so neither is given as a value.", "The highest energy at which K 3p holds most of the states is −11.12 eV, and the next band begins 6.00 eV above that.", "The rest of the states lies in shells that aren't named, such as most elements' outer s, or in no orbital, as between the atoms. At the conduction-band bottom it is so large that the named shells are a poor description. Most metals' empty p shells aren't projected on, so their neighbours' counts and shares take in part of that weight."]}, "run_times": {"this_property": ["Our DFT code, r²SCAN+rVV10 single point with density of states (18 atoms, 75 k-points, 500-point k-mesh for the density of states): 30 s on 16 vCPUs (Intel Xeon)."]}}